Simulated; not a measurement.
{"material": "W₂B on SiGe(001)", "family": "metallic compounds on silicon and germanium", "design": {"semiconductor": "SiGe", "face": "(001)", "contact": "W2B"}, "name": "W₂B on SiGe(001)", "semiconductor": "SiGe", "semiconductor_face": "(001)", "contact": "W2B", "contact_structure": "relaxed from COD 1511333", "contact_space_group": "I4/mcm", "spin": "none, so any magnetic order is left out", "terminating_element": null, "segregated_element": null, "method": "Periodic cells of alternating semiconductor and contact, each with two interfaces and its own orientation of the contact, which takes the strain. The learned potential PET-MAD chose each cell's endings and arrangement. Our DFT code then relaxed all but the semiconductor's middle in r²SCAN (PAW, 480 eV). A barrier joins r²SCAN's Fermi level to the bulk's HSE06 band edges through the electrostatic potential in that middle, with spin–orbit coupling in the valence edge. It and the interface energy are means of the cell's two interfaces. The interface energy is against the bulk semiconductor and the strained contact, whose strain energy is the learned potential's, at the chemical potentials given, which are in the middle of any range that is left free, and against the pure element for any added atoms. That with no reservoir has each cell at the potentials that favour it least, of those that the two crystals allow. A relaxation has settled once its forces are under 0.12 eV/Å and the next step promises under 0.03 eV, or once they are under 0.35 eV/Å and two steps have gained under 0.03 eV.", "check_against_measurements": {"summary": "This method failed its comparison with measurements on such contacts. Against published barriers of 12 compound contacts on Si and Ge, half of them sputtered nitrides and most with one reading, it was 0.30 eV off (root mean square). The difference between two contacts was 0.36 eV off, which is worse than the 0.26 eV of predicting none, and had the right sign in only 7 of 18 pairs that differ by 0.2 eV or more. Three of the nitrides, including the worst miss, had an amorphous layer at the interface, which the calculation lacks, but it fails without them too. SiGe and interface energies are unchecked. So these values are this method's, and aren't known to be a real contact's.", "properties": {}}, "notes": ["every interface is clean and at 0 K; the search lets the outer 3 to 4 Å of each crystal mix, which for a reactive metal can take up most or all of the contact, as that may be only 11 Å thick", "the search is short and can miss the lowest arrangement, and the barriers have no image lowering or band bending", "the k-mesh is shifted to leave out the zone's centre, so states at a band's very edge aren't sampled; a negative barrier means that the Fermi level lies in the band, and its size is rough", "VASP supplied the band edges' small steps from the k-mesh to the true extrema, and the spin–orbit shift", "SiGe is an ordered crystal, which stands for the alloy with equal parts"], "electron_barrier_eV": 0.61, "hole_barrier_eV": 0.42, "hse06_band_gap_eV": 1.03, "interface_energy_J_per_m2": 1.68, "interface_energy_with_no_reservoir_J_per_m2": 1.88, "values_are": "means over the cells", "cells_without_a_result": 0, "barrier_standard_error_eV": 0.1, "barrier_standard_error_is": "from the 0.14 eV by which such a contact's cells usually scatter", "chemical_potentials_against_the_elements_eV": {"Si": 0.01, "Ge": 0.01, "W": -0.2, "B": -0.4}, "cells": [{"contact_face": "(001)", "contact_strains_percent": [-0.3, -0.3], "area_angstrom2": 61.5, "formula": "B20Ge32Si36W48", "electron_barrier_eV": 0.58, "hole_barrier_eV": 0.45, "interface_energy_J_per_m2": 1.66, "k_mesh": [4, 4, 1], "largest_force_eV_per_angstrom": 0.1, "relaxation_settled": true, "thickest_mixed_layer_angstrom": 0.0, "contact_atoms": 68, "contact_atoms_over_3.6_angstrom_from_the_semiconductors": 44, "structure_from_the_learned_potential": {"lattice_angstrom": [[7.841, 0.0, 0.0], [0.0, 7.841, 0.0], [-3.931, 0.003, 37.301]], "species": ["W", "W", "W", "W", "W", "W", "W", "W", "B", "B", "B", "B", "W", "W", "W", "W", "W", "W", "W", "W", "Si", "Si", "Si", "Si", "Ge", "Ge", "Ge", "Ge", "Si", "Si", "Si", "Si", "Ge", "Ge", "Ge", "Ge", "Si", "Si", "Si", "Si", "Ge", "Ge", "Ge", "Ge", "Si", "Si", "Si", "Si", "Ge", "Ge", "Ge", "Ge", "Si", "Si", "Si", "Si", "Ge", "Ge", "Ge", "Ge", "Si", "Si", "Si", "Si", "Ge", "Ge", "Ge", "Ge", "Si", "Si", "Si", "Si", "Ge", "Ge", "Ge", "Ge", "Si", "Si", "Si", "Si", "Ge", "Ge", "Ge", "Ge", "Si", "Si", "Si", "Si", "W", "W", "W", "W", "W", "W", "W", "W", "B", "B", "B", "B", "W", "W", "W", "W", "W", "W", "W", "W", "B", "B", "B", "B", "W", "W", "W", "W", "W", "W", "W", "W", "B", "B", "B", "B", "W", "W", "W", "W", "W", "W", "W", "W", "B", "B", "B", "B"], "cartesian_positions_angstrom": [[7.214, 1.962, -15.775], [3.293, 5.883, -15.775], [4.56, 1.96, -15.775], [0.639, 5.881, -15.775], [5.886, 7.2, -15.773], [1.966, 3.28, -15.773], [5.887, 4.562, -15.772], [1.967, 0.641, -15.772], [3.928, 7.841, -14.665], [7.848, 3.92, -14.665], [7.847, 7.84, -14.667], [3.926, 3.92, -14.667], [5.887, 3.341, -13.443], [1.966, 7.262, -13.443], [5.888, 0.581, -13.444], [1.967, 4.502, -13.444], [7.265, 5.882, -13.387], [3.344, 1.961, -13.387], [4.504, 5.88, -13.387], [0.584, 1.96, -13.387], [3.924, 3.92, -11.869], [7.844, 7.841, -11.869], [7.844, 3.921, -11.87], [3.924, 7.842, -11.87], [3.976, 5.883, -10.383], [0.055, 1.962, -10.382], [7.793, 5.883, -10.381], [3.872, 1.963, -10.381], [5.885, 1.965, -9.091], [1.964, 5.886, -9.091], [5.883, 5.887, -8.979], [1.962, 1.966, -8.979], [5.882, 3.902, -7.64], [1.961, 7.822, -7.64], [5.882, 0.027, -7.639], [1.961, 3.947, -7.64], [3.92, 3.922, -6.244], [3.92, 0.001, -6.244], [0.0, 3.922, -6.244], [0.001, 0.002, -6.244], [3.921, 5.881, -4.852], [3.921, 1.96, -4.852], [0.0, 5.881, -4.852], [0.0, 1.96, -4.852], [5.881, 1.96, -3.465], [5.881, 5.881, -3.465], [1.96, 1.96, -3.465], [1.96, 5.881, -3.465], [5.881, 3.921, -2.079], [5.881, 0.0, -2.079], [1.96, 3.921, -2.079], [1.96, 0.0, -2.079], [0.0, 0.0, -0.693], [0.0, 3.921, -0.693], [3.921, 0.0, -0.693], [3.921, 3.921, -0.693], [0.0, 1.96, 0.693], [0.0, 5.881, 0.693], [3.921, 1.96, 0.693], [3.921, 5.881, 0.693], [1.96, 5.881, 2.079], [1.96, 1.96, 2.079], [5.881, 5.881, 2.079], [5.881, 1.96, 2.079], [1.96, 0.0, 3.465], [1.96, 3.921, 3.465], [5.881, 0.0, 3.465], [5.881, 3.921, 3.465], [3.921, 3.921, 4.852], [3.921, 0.0, 4.852], [7.841, 3.921, 4.852], [7.841, 0.0, 4.852], [3.944, 5.88, 6.247], [3.899, 1.959, 6.247], [7.82, 5.88, 6.247], [7.864, 1.959, 6.247], [1.96, 5.876, 7.585], [5.881, 1.956, 7.585], [5.881, 5.876, 7.696], [1.96, 1.955, 7.696], [5.88, 0.047, 8.988], [1.96, 3.968, 8.988], [1.963, 7.783, 8.989], [5.883, 3.863, 8.989], [7.838, 7.838, 10.474], [3.917, 3.917, 10.474], [7.836, 3.921, 10.478], [3.915, 0.001, 10.478], [1.96, 4.497, 11.993], [5.88, 0.576, 11.993], [1.955, 7.257, 11.996], [5.876, 3.336, 11.996], [4.497, 5.878, 12.049], [0.576, 1.958, 12.049], [7.26, 5.879, 12.052], [3.34, 1.958, 12.052], [3.918, 7.838, 13.278], [7.839, 3.917, 13.278], [3.918, 3.918, 13.281], [7.839, 7.838, 13.281], [0.64, 5.879, 14.38], [4.56, 1.958, 14.38], [3.277, 5.881, 14.382], [7.197, 1.96, 14.382], [1.958, 0.634, 14.382], [5.879, 4.554, 14.382], [5.878, 7.206, 14.383], [1.957, 3.285, 14.383], [3.918, 3.919, 15.556], [7.839, 7.839, 15.556], [7.839, 3.919, 15.56], [3.918, 7.84, 15.56], [0.628, 1.96, 16.764], [4.548, 5.881, 16.764], [5.877, 3.292, 16.766], [1.957, 7.212, 16.766], [7.207, 5.882, 16.764], [3.287, 1.962, 16.764], [1.958, 4.55, 16.766], [5.879, 0.629, 16.766], [7.838, 3.92, 17.951], [3.918, 7.841, 17.951], [3.918, 3.92, 17.955], [7.839, 7.841, 17.955], [4.547, 1.961, 19.141], [0.626, 5.882, 19.141], [1.956, 3.291, 19.143], [5.877, 7.212, 19.143], [3.287, 5.883, 19.142], [7.208, 1.963, 19.142], [5.878, 4.552, 19.144], [1.958, 0.632, 19.144], [3.917, 3.922, 20.344], [7.837, 7.842, 20.344], [7.838, 3.922, 20.347], [3.917, 7.842, 20.347]]}, "structure_relaxed_in_r2scan": {"lattice_angstrom": [[7.841, 0.0, 0.0], [0.0, 7.841, 0.0], [-3.929, 0.001, 37.395]], "species": ["W", "W", "W", "W", "W", "W", "W", "W", "B", "B", "B", "B", "W", "W", "W", "W", "W", "W", "W", "W", "Si", "Si", "Si", "Si", "Ge", "Ge", "Ge", "Ge", "Si", "Si", "Si", "Si", "Ge", "Ge", "Ge", "Ge", "Si", "Si", "Si", "Si", "Ge", "Ge", "Ge", "Ge", "Si", "Si", "Si", "Si", "Ge", "Ge", "Ge", "Ge", "Si", "Si", "Si", "Si", "Ge", "Ge", "Ge", "Ge", "Si", "Si", "Si", "Si", "Ge", "Ge", "Ge", "Ge", "Si", "Si", "Si", "Si", "Ge", "Ge", "Ge", "Ge", "Si", "Si", "Si", "Si", "Ge", "Ge", "Ge", "Ge", "Si", "Si", "Si", "Si", "W", "W", "W", "W", "W", "W", "W", "W", "B", "B", "B", "B", "W", "W", "W", "W", "W", "W", "W", "W", "B", "B", "B", "B", "W", "W", "W", "W", "W", "W", "W", "W", "B", "B", "B", "B", "W", "W", "W", "W", "W", "W", "W", "W", "B", "B", "B", "B"], "cartesian_positions_angstrom": [[7.22, 1.962, -15.801], [3.299, 5.882, -15.801], [4.553, 1.959, -15.8], [0.632, 5.88, -15.8], [5.885, 7.21, -15.8], [1.964, 3.289, -15.8], [5.888, 4.552, -15.8], [1.967, 0.632, -15.8], [3.926, 7.841, -14.666], [7.847, 3.921, -14.666], [7.846, 7.841, -14.672], [3.926, 3.921, -14.672], [5.885, 3.355, -13.467], [1.965, 7.275, -13.467], [5.887, 0.567, -13.467], [1.966, 4.488, -13.467], [7.267, 5.882, -13.432], [3.346, 1.962, -13.432], [4.506, 5.88, -13.434], [0.586, 1.96, -13.434], [3.926, 3.922, -11.855], [7.846, 7.842, -11.855], [7.847, 3.92, -11.857], [3.926, 7.841, -11.857], [3.955, 5.882, -10.387], [0.034, 1.961, -10.387], [7.81, 5.881, -10.388], [3.889, 1.96, -10.388], [5.882, 1.961, -9.058], [1.961, 5.882, -9.059], [5.882, 5.882, -8.983], [1.962, 1.961, -8.983], [5.882, 3.906, -7.633], [1.961, 7.827, -7.634], [5.882, 0.016, -7.633], [1.961, 3.937, -7.634], [3.92, 3.921, -6.242], [3.92, 0.0, -6.242], [0.001, 3.921, -6.242], [0.001, 0.0, -6.242], [3.921, 5.881, -4.852], [3.921, 1.96, -4.852], [0.0, 5.881, -4.852], [0.0, 1.96, -4.852], [5.881, 1.96, -3.465], [5.881, 5.881, -3.465], [1.96, 1.96, -3.465], [1.96, 5.881, -3.465], [5.881, 3.921, -2.079], [5.881, 0.0, -2.079], [1.96, 3.921, -2.079], [1.96, 0.0, -2.079], [0.0, 0.0, -0.693], [0.0, 3.921, -0.693], [3.921, 0.0, -0.693], [3.921, 3.921, -0.693], [0.0, 1.96, 0.693], [0.0, 5.881, 0.693], [3.921, 1.96, 0.693], [3.921, 5.881, 0.693], [1.96, 5.881, 2.079], [1.96, 1.96, 2.079], [5.881, 5.881, 2.079], [5.881, 1.96, 2.079], [1.96, 0.0, 3.465], [1.96, 3.921, 3.465], [5.881, 0.0, 3.465], [5.881, 3.921, 3.465], [3.921, 3.921, 4.852], [3.921, 0.0, 4.852], [7.841, 3.921, 4.852], [7.841, 0.0, 4.852], [3.937, 5.881, 6.238], [3.904, 1.96, 6.238], [7.825, 5.881, 6.238], [7.857, 1.96, 6.238], [1.96, 5.88, 7.582], [5.88, 1.96, 7.582], [5.88, 5.881, 7.661], [1.96, 1.96, 7.661], [5.88, 0.034, 8.985], [1.96, 3.954, 8.985], [1.962, 7.807, 8.985], [5.882, 3.886, 8.985], [7.84, 7.842, 10.446], [3.92, 3.921, 10.446], [7.839, 3.92, 10.45], [3.919, -0.0, 10.45], [1.96, 4.501, 12.02], [5.881, 0.581, 12.02], [1.957, 7.261, 12.021], [5.878, 3.34, 12.021], [4.486, 5.88, 12.056], [0.566, 1.96, 12.056], [7.273, 5.882, 12.056], [3.352, 1.961, 12.056], [3.919, 7.841, 13.254], [7.84, 3.921, 13.254], [3.919, 3.921, 13.262], [7.839, 7.842, 13.262], [0.63, 5.879, 14.384], [4.55, 1.959, 14.384], [3.287, 5.883, 14.384], [7.207, 1.962, 14.384], [1.96, 0.628, 14.386], [5.881, 4.549, 14.386], [5.878, 7.214, 14.386], [1.957, 3.294, 14.386], [3.919, 3.921, 15.577], [7.839, 7.842, 15.577], [7.839, 3.921, 15.591], [3.918, 7.842, 15.591], [0.638, 1.958, 16.786], [4.558, 5.879, 16.786], [5.876, 3.281, 16.784], [1.955, 7.202, 16.784], [7.199, 5.884, 16.786], [3.278, 1.964, 16.786], [1.961, 4.562, 16.784], [5.881, 0.641, 16.784], [7.839, 3.922, 17.979], [3.918, 7.842, 17.979], [3.918, 3.922, 17.995], [7.838, 7.842, 17.995], [4.559, 1.959, 19.192], [0.638, 5.879, 19.192], [1.955, 3.282, 19.191], [5.876, 7.202, 19.191], [3.277, 5.884, 19.192], [7.198, 1.964, 19.192], [5.881, 4.562, 19.19], [1.96, 0.641, 19.19], [3.918, 3.922, 20.385], [7.839, 7.843, 20.385], [7.838, 3.922, 20.397], [3.918, 7.842, 20.397]]}}, {"contact_face": "(110)", "contact_strains_percent": [-0.3, -1.2], "area_angstrom2": 92.2, "formula": "B40Ge48Si53W70", "electron_barrier_eV": 0.64, "hole_barrier_eV": 0.4, "interface_energy_J_per_m2": 1.71, "rough_electron_barriers_at_the_semiconductors_upper_and_lower_faces_from_the_field_in_its_middle_eV": [0.54, 0.73], "k_mesh": [4, 2, 1], "largest_force_eV_per_angstrom": 0.046, "relaxation_settled": true, "thickest_mixed_layer_angstrom": 0.0, "contact_atoms": 110, "contact_atoms_over_3.6_angstrom_from_the_semiconductors": 68, "structure_from_the_learned_potential": {"lattice_angstrom": [[-7.841, 0.0, 0.0], [-3.921, -11.762, 0.0], [-1.811, 5.863, 37.798]], "species": ["W", "W", "W", "W", "W", "W", "W", "W", "W", "W", "W", "W", "W", "W", "W", "B", "B", "B", "B", "B", "B", "B", "B", "B", "B", "W", "W", "W", "W", "W", "Si", "Si", "Si", "Si", "Si", "Ge", "Ge", "Ge", "Ge", "Ge", "Ge", "Si", "Si", "Si", "Si", "Si", "Si", "Ge", "Ge", "Ge", "Ge", "Ge", "Ge", "Si", "Si", "Si", "Si", "Si", "Si", "Ge", "Ge", "Ge", "Ge", "Ge", "Ge", "Si", "Si", "Si", "Si", "Si", "Si", "Ge", "Ge", "Ge", "Ge", "Ge", "Ge", "Si", "Si", "Si", "Si", "Si", "Si", "Ge", "Ge", "Ge", "Ge", "Ge", "Ge", "Si", "Si", "Si", "Si", "Si", "Si", "Ge", "Ge", "Ge", "Ge", "Ge", "Ge", "Si", "Si", "Si", "Si", "Si", "Si", "Ge", "Ge", "Ge", "Ge", "Ge", "Ge", "Si", "Si", "Si", "Si", "Si", "Si", "Ge", "Ge", "Ge", "Ge", "Ge", "Ge", "Si", "Si", "Si", "Si", "Si", "Si", "W", "W", "W", "W", "W", "B", "B", "B", "B", "B", "B", "B", "B", "B", "B", "W", "W", "W", "W", "W", "W", "W", "W", "W", "W", "W", "W", "W", "W", "W", "W", "W", "W", "W", "W", "B", "B", "B", "B", "B", "B", "B", "B", "B", "B", "W", "W", "W", "W", "W", "W", "W", "W", "W", "W", "W", "W", "W", "W", "W", "W", "W", "W", "W", "W", "B", "B", "B", "B", "B", "B", "B", "B", "B", "B", "W", "W", "W", "W", "W"], "cartesian_positions_angstrom": [[-3.106, -1.562, -15.682], [-3.106, -6.265, -15.682], [-10.939, -10.967, -15.673], [-7.018, -8.622, -15.673], [-7.023, -3.914, -15.645], [-5.764, -1.562, -15.532], [-5.757, -10.976, -15.533], [-5.764, -6.267, -15.532], [-9.678, -8.614, -15.533], [-1.842, -3.914, -15.513], [-8.284, -6.248, -14.3], [-8.283, -1.578, -14.301], [-4.349, -8.636, -14.299], [-8.27, -10.951, -14.298], [-4.36, -3.913, -14.282], [-6.339, -0.095, -13.653], [-6.339, -7.736, -13.651], [-2.423, -0.659, -13.649], [-2.423, -7.172, -13.652], [-2.432, -2.489, -13.639], [-2.433, -5.342, -13.637], [-6.346, -9.565, -13.623], [-10.268, -10.028, -13.621], [-6.366, -4.841, -13.605], [-6.366, -2.991, -13.602], [-4.502, -6.271, -12.977], [-4.501, -1.558, -12.976], [-8.423, -8.615, -12.956], [-4.503, -10.976, -12.957], [-8.457, -3.916, -12.922], [-6.937, -6.337, -12.155], [-6.937, -1.495, -12.156], [-6.953, -11.064, -12.083], [-3.033, -8.524, -12.082], [-3.087, -3.914, -12.035], [-3.965, -5.854, -10.481], [-3.968, -1.971, -10.48], [-3.969, -10.15, -10.473], [-7.893, -9.44, -10.472], [-7.842, -2.615, -10.224], [-7.845, -5.205, -10.228], [-5.907, -9.669, -9.117], [-9.827, -9.925, -9.115], [-2.008, -5.874, -9.082], [-2.01, -1.956, -9.082], [-5.843, -2.094, -8.954], [-5.844, -5.736, -8.959], [-5.895, -11.694, -7.72], [-9.816, -7.9, -7.722], [-5.876, -0.054, -7.649], [-5.878, -7.777, -7.652], [-2.011, -3.916, -7.639], [-5.824, -3.917, -7.458], [-7.862, -7.842, -6.277], [-7.874, -3.92, -6.235], [-3.91, -7.831, -6.266], [-3.873, -3.92, -6.166], [-3.91, -0.008, -6.264], [-0.019, 0.003, -6.276], [-7.841, -5.881, -4.852], [-7.841, -1.96, -4.852], [-3.921, -5.881, -4.852], [-3.921, -1.96, -4.852], [-7.841, -9.802, -4.852], [-3.921, -9.802, -4.852], [-5.881, -9.802, -3.465], [-5.881, -5.881, -3.465], [-9.802, -9.802, -3.465], [-1.96, -5.881, -3.465], [-1.96, -1.96, -3.465], [-5.881, -1.96, -3.465], [-5.881, -7.841, -2.079], [-5.881, -3.921, -2.079], [-9.802, -7.841, -2.079], [-1.96, -3.921, -2.079], [-5.881, -11.762, -2.079], [-9.802, -11.762, -2.079], [-3.921, -11.762, -0.693], [-3.921, -7.841, -0.693], [-7.841, -11.762, -0.693], [-7.841, -7.841, -0.693], [-7.841, -3.921, -0.693], [-3.921, -3.921, -0.693], [-3.921, -9.802, 0.693], [-3.921, -5.881, 0.693], [-7.841, -9.802, 0.693], [-7.841, -5.881, 0.693], [-7.841, -1.96, 0.693], [-3.921, -1.96, 0.693], [-5.881, -1.96, 2.079], [-9.802, -9.802, 2.079], [-1.96, -1.96, 2.079], [-5.881, -9.802, 2.079], [-5.881, -5.881, 2.079], [-1.96, -5.881, 2.079], [-9.802, -11.762, 3.465], [-9.802, -7.841, 3.465], [-5.881, -11.762, 3.465], [-5.881, -7.841, 3.465], [-5.881, -3.921, 3.465], [-1.96, -3.921, 3.465], [-3.921, -3.921, 4.852], [-7.841, -11.762, 4.852], [-7.841, -3.921, 4.852], [-3.921, -11.762, 4.852], [-3.921, -7.841, 4.852], [-7.841, -7.841, 4.852], [-3.934, -1.97, 6.236], [-7.903, -9.802, 6.18], [-7.811, -1.978, 6.274], [-3.905, -9.803, 6.279], [-3.889, -5.866, 6.275], [-7.854, -5.874, 6.237], [-5.98, -9.81, 7.524], [-5.898, -5.898, 7.604], [-1.978, -1.956, 7.604], [-5.841, -2.066, 7.718], [-9.744, -9.806, 7.716], [-9.761, -5.785, 7.72], [-5.95, -7.897, 8.935], [-5.952, -11.724, 8.936], [-5.795, -0.07, 9.062], [-9.713, -7.78, 9.064], [-2.007, -3.792, 9.142], [-5.924, -4.061, 9.143], [-4.048, -10.969, 10.217], [-4.053, -8.655, 10.222], [-7.623, -2.812, 10.732], [-3.704, -5.049, 10.733], [-7.591, -7.449, 10.737], [-3.672, -0.408, 10.74], [-10.072, -7.417, 11.597], [-6.149, -0.447, 11.598], [-6.114, -5.038, 11.628], [-2.193, -2.824, 11.629], [-6.095, -9.814, 11.691], [-8.214, -8.895, 12.225], [-8.214, -10.727, 12.227], [-4.271, -1.851, 12.277], [-8.191, -6.01, 12.28], [-4.281, -3.672, 12.282], [-8.2, -4.19, 12.284], [-4.294, -8.314, 12.272], [-4.293, -11.308, 12.272], [-8.235, -1.393, 12.343], [-4.313, -6.468, 12.344], [-10.243, -9.812, 12.86], [-6.275, -2.763, 12.969], [-2.354, -5.098, 12.969], [-6.306, -7.428, 12.97], [-2.384, -0.432, 12.972], [-4.899, -9.812, 14.096], [-8.817, -7.456, 14.164], [-4.896, -0.404, 14.164], [-0.976, -2.763, 14.203], [-4.897, -5.097, 14.204], [-7.568, -9.812, 14.289], [-3.634, -2.76, 14.334], [-7.554, -5.102, 14.334], [-3.636, -7.452, 14.324], [-7.556, -0.41, 14.325], [-6.178, -2.75, 15.61], [-2.257, -5.111, 15.611], [-6.18, -7.464, 15.594], [-10.106, -9.811, 15.521], [-2.26, -0.398, 15.594], [-4.28, -8.814, 16.22], [-8.202, -11.149, 16.228], [-8.197, -1.746, 16.249], [-4.274, -4.1, 16.256], [-8.199, -6.461, 16.238], [-4.28, -10.811, 16.219], [-4.278, -1.402, 16.238], [-8.195, -3.763, 16.255], [-4.277, -6.118, 16.248], [-8.202, -8.476, 16.227], [-6.29, -9.812, 16.864], [-6.29, -0.39, 16.873], [-2.368, -2.752, 16.888], [-6.288, -5.11, 16.888], [-10.21, -7.472, 16.873], [-3.64, -9.812, 18.254], [-3.643, -0.399, 18.268], [-7.561, -2.752, 18.278], [-3.64, -5.11, 18.278], [-7.564, -7.463, 18.268], [-0.986, -0.398, 18.174], [-4.908, -2.751, 18.178], [-8.828, -5.11, 18.178], [-4.907, -7.463, 18.174], [-8.831, -9.812, 18.166], [-6.182, -0.398, 19.558], [-2.258, -2.753, 19.564], [-6.179, -5.108, 19.564], [-10.103, -7.464, 19.558], [-6.182, -9.812, 19.558], [-4.271, -6.457, 20.206], [-8.191, -8.813, 20.204], [-4.271, -11.148, 20.207], [-4.269, -1.746, 20.205], [-8.189, -4.104, 20.207], [-4.271, -8.477, 20.206], [-8.191, -10.812, 20.203], [-8.192, -1.407, 20.205], [-4.269, -3.76, 20.206], [-8.19, -6.118, 20.204], [-6.291, -7.464, 20.842], [-10.211, -9.812, 20.849], [-2.37, -0.398, 20.842], [-6.29, -2.753, 20.844], [-2.369, -5.11, 20.845]]}, "structure_relaxed_in_r2scan": {"lattice_angstrom": [[-7.841, 0.0, 0.0], [-3.921, -11.762, 0.0], [-1.793, 5.879, 37.762]], "species": ["W", "W", "W", "W", "W", "W", "W", "W", "W", "W", "W", "W", "W", "W", "W", "B", "B", "B", "B", "B", "B", "B", "B", "B", "B", "W", "W", "W", "W", "W", "Si", "Si", "Si", "Si", "Si", "Ge", "Ge", "Ge", "Ge", "Ge", "Ge", "Si", "Si", "Si", "Si", "Si", "Si", "Ge", "Ge", "Ge", "Ge", "Ge", "Ge", "Si", "Si", "Si", "Si", "Si", "Si", "Ge", "Ge", "Ge", "Ge", "Ge", "Ge", "Si", "Si", "Si", "Si", "Si", "Si", "Ge", "Ge", "Ge", "Ge", "Ge", "Ge", "Si", "Si", "Si", "Si", "Si", "Si", "Ge", "Ge", "Ge", "Ge", "Ge", "Ge", "Si", "Si", "Si", "Si", "Si", "Si", "Ge", "Ge", "Ge", "Ge", "Ge", "Ge", "Si", "Si", "Si", "Si", "Si", "Si", "Ge", "Ge", "Ge", "Ge", "Ge", "Ge", "Si", "Si", "Si", "Si", "Si", "Si", "Ge", "Ge", "Ge", "Ge", "Ge", "Ge", "Si", "Si", "Si", "Si", "Si", "Si", "W", "W", "W", "W", "W", "B", "B", "B", "B", "B", "B", "B", "B", "B", "B", "W", "W", "W", "W", "W", "W", "W", "W", "W", "W", "W", "W", "W", "W", "W", "W", "W", "W", "W", "W", "B", "B", "B", "B", "B", "B", "B", "B", "B", "B", "W", "W", "W", "W", "W", "W", "W", "W", "W", "W", "W", "W", "W", "W", "W", "W", "W", "W", "W", "W", "B", "B", "B", "B", "B", "B", "B", "B", "B", "B", "W", "W", "W", "W", "W"], "cartesian_positions_angstrom": [[-3.104, -1.57, -15.666], [-3.104, -6.274, -15.668], [-10.942, -10.981, -15.666], [-7.021, -8.625, -15.665], [-7.03, -3.922, -15.655], [-5.788, -1.575, -15.503], [-5.788, -10.982, -15.507], [-5.789, -6.272, -15.506], [-9.707, -8.627, -15.507], [-1.866, -3.923, -15.484], [-8.28, -6.268, -14.28], [-8.28, -1.576, -14.282], [-4.347, -8.645, -14.278], [-8.268, -10.962, -14.277], [-4.364, -3.924, -14.261], [-6.326, -0.093, -13.607], [-6.326, -7.752, -13.608], [-2.409, -0.67, -13.605], [-2.408, -7.174, -13.605], [-2.416, -2.489, -13.586], [-2.417, -5.355, -13.59], [-6.339, -9.571, -13.575], [-10.262, -10.034, -13.58], [-6.364, -4.843, -13.572], [-6.363, -3.001, -13.572], [-4.496, -6.273, -12.972], [-4.496, -1.567, -12.971], [-8.419, -8.616, -12.957], [-4.502, -10.992, -12.958], [-8.464, -3.923, -12.916], [-6.904, -6.334, -12.129], [-6.905, -1.509, -12.131], [-6.932, -11.076, -12.04], [-3.013, -8.522, -12.042], [-3.078, -3.917, -11.999], [-3.972, -5.848, -10.483], [-3.973, -1.988, -10.482], [-3.964, -10.119, -10.48], [-7.886, -9.475, -10.477], [-7.842, -2.597, -10.239], [-7.841, -5.242, -10.239], [-5.898, -9.661, -9.11], [-9.819, -9.938, -9.11], [-2.006, -5.887, -9.078], [-2.007, -1.949, -9.078], [-5.843, -2.103, -8.942], [-5.842, -5.735, -8.942], [-5.89, -11.689, -7.718], [-9.811, -7.91, -7.72], [-5.876, -0.057, -7.643], [-5.876, -7.782, -7.642], [-2.011, -3.918, -7.646], [-5.828, -3.919, -7.448], [-7.859, -7.842, -6.273], [-7.878, -3.92, -6.228], [-3.905, -7.827, -6.264], [-3.872, -3.92, -6.162], [-3.905, -0.013, -6.264], [-0.016, 0.002, -6.272], [-7.841, -5.881, -4.852], [-7.841, -1.96, -4.852], [-3.921, -5.881, -4.852], [-3.921, -1.96, -4.852], [-7.841, -9.802, -4.852], [-3.921, -9.802, -4.852], [-5.881, -9.802, -3.465], [-5.881, -5.881, -3.465], [-9.802, -9.802, -3.465], [-1.96, -5.881, -3.465], [-1.96, -1.96, -3.465], [-5.881, -1.96, -3.465], [-5.881, -7.841, -2.079], [-5.881, -3.921, -2.079], [-9.802, -7.841, -2.079], [-1.96, -3.921, -2.079], [-5.881, -11.762, -2.079], [-9.802, -11.762, -2.079], [-3.921, -11.762, -0.693], [-3.921, -7.841, -0.693], [-7.841, -11.762, -0.693], [-7.841, -7.841, -0.693], [-7.841, -3.921, -0.693], [-3.921, -3.921, -0.693], [-3.921, -9.802, 0.693], [-3.921, -5.881, 0.693], [-7.841, -9.802, 0.693], [-7.841, -5.881, 0.693], [-7.841, -1.96, 0.693], [-3.921, -1.96, 0.693], [-5.881, -1.96, 2.079], [-9.802, -9.802, 2.079], [-1.96, -1.96, 2.079], [-5.881, -9.802, 2.079], [-5.881, -5.881, 2.079], [-1.96, -5.881, 2.079], [-9.802, -11.762, 3.465], [-9.802, -7.841, 3.465], [-5.881, -11.762, 3.465], [-5.881, -7.841, 3.465], [-5.881, -3.921, 3.465], [-1.96, -3.921, 3.465], [-3.921, -3.921, 4.852], [-7.841, -11.762, 4.852], [-7.841, -3.921, 4.852], [-3.921, -11.762, 4.852], [-3.921, -7.841, 4.852], [-7.841, -7.841, 4.852], [-3.952, -1.963, 6.229], [-7.908, -9.802, 6.186], [-7.823, -1.981, 6.273], [-3.924, -9.803, 6.272], [-3.908, -5.858, 6.277], [-7.88, -5.879, 6.227], [-5.988, -9.803, 7.549], [-5.93, -5.883, 7.598], [-1.998, -1.96, 7.598], [-5.855, -2.062, 7.72], [-9.77, -9.802, 7.701], [-9.78, -5.783, 7.721], [-5.969, -7.87, 8.959], [-5.971, -11.734, 8.959], [-5.852, -0.06, 9.042], [-9.776, -7.785, 9.042], [-2.071, -3.791, 9.16], [-6.007, -4.052, 9.162], [-4.047, -10.973, 10.199], [-4.051, -8.643, 10.198], [-7.62, -2.809, 10.683], [-3.693, -5.06, 10.684], [-7.612, -7.451, 10.724], [-3.681, -0.429, 10.728], [-10.04, -7.413, 11.627], [-6.121, -0.461, 11.62], [-6.08, -5.065, 11.652], [-2.166, -2.807, 11.651], [-6.049, -9.813, 11.681], [-8.182, -8.903, 12.219], [-8.178, -10.73, 12.223], [-4.245, -1.865, 12.254], [-8.157, -6.007, 12.25], [-4.253, -3.689, 12.28], [-8.175, -4.182, 12.274], [-4.262, -8.327, 12.269], [-4.265, -11.305, 12.266], [-8.209, -1.399, 12.324], [-4.289, -6.467, 12.328], [-10.208, -9.822, 12.859], [-6.251, -2.762, 12.948], [-2.328, -5.113, 12.947], [-6.269, -7.444, 12.954], [-2.351, -0.436, 12.956], [-4.858, -9.815, 14.109], [-8.773, -7.458, 14.145], [-4.854, -0.408, 14.143], [-0.93, -2.768, 14.18], [-4.851, -5.102, 14.184], [-7.555, -9.814, 14.31], [-3.619, -2.755, 14.352], [-7.537, -5.114, 14.344], [-3.623, -7.458, 14.336], [-7.547, -0.409, 14.336], [-6.143, -2.752, 15.596], [-2.224, -5.104, 15.598], [-6.15, -7.465, 15.592], [-10.065, -9.808, 15.536], [-2.231, -0.392, 15.593], [-4.261, -8.814, 16.207], [-8.184, -11.157, 16.217], [-8.178, -1.752, 16.234], [-4.256, -4.102, 16.236], [-8.182, -6.466, 16.226], [-4.257, -10.809, 16.209], [-4.259, -1.393, 16.229], [-8.172, -3.757, 16.238], [-4.252, -6.112, 16.237], [-8.179, -8.464, 16.222], [-6.28, -9.813, 16.856], [-6.284, -0.396, 16.856], [-2.358, -2.748, 16.87], [-6.279, -5.114, 16.868], [-10.2, -7.468, 16.86], [-3.636, -9.808, 18.258], [-3.636, -0.395, 18.266], [-7.549, -2.751, 18.274], [-3.63, -5.105, 18.272], [-7.555, -7.461, 18.27], [-0.967, -0.398, 18.156], [-4.888, -2.751, 18.163], [-8.806, -5.108, 18.16], [-4.887, -7.46, 18.157], [-8.813, -9.81, 18.146], [-6.156, -0.392, 19.559], [-2.234, -2.749, 19.559], [-6.154, -5.1, 19.56], [-10.077, -7.458, 19.56], [-6.159, -9.806, 19.558], [-4.263, -6.457, 20.194], [-8.188, -8.82, 20.198], [-4.265, -11.16, 20.197], [-4.262, -1.751, 20.196], [-8.184, -4.108, 20.197], [-4.262, -8.456, 20.199], [-8.183, -10.797, 20.198], [-8.181, -1.398, 20.194], [-4.258, -3.746, 20.199], [-8.18, -6.104, 20.196], [-6.299, -7.459, 20.823], [-10.224, -9.809, 20.833], [-2.378, -0.396, 20.823], [-6.298, -2.752, 20.829], [-2.377, -5.102, 20.83]]}}], "notes_on_the_results": {"notes": ["the search could add or remove atoms at the chemical potentials given, as if from a reservoir, and the interface energy includes what that gained; had the two crystals been their only source, with pure elements left over, the same cells would give 1.88 J/m², or less if those elements reacted in turn"]}, "run_times": ["structure search with the learned potential PET-MAD, 4 runs (132 to 211 atoms): 715 to 1,200 s each on 16 vCPUs (AMD EPYC).", "r²SCAN relaxation in our DFT code, 2 runs (136 to 211 atoms): 73 to 398 s each on 16 vCPUs (AMD EPYC).", "r²SCAN single point in our DFT code (136 atoms): 589 s on 16 vCPUs (AMD EPYC).", "r²SCAN single point in our DFT code (211 atoms): 301 s on 16 vCPUs (Intel Xeon)."]}